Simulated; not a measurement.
{"formula": "Li2AlBr5", "space_group": "Pnnm", "property": "relaxed structure and formation energy", "method": {"name": "r²SCAN+rVV10", "program": "dft"}, "notes": ["A learned potential took the relaxation's first steps, and DFT finished it. No distortion of lower symmetry was looked for, except any that an order of spins or orbitals brings, so the crystal may be unstable against one.", "The hull is built from a list of measured and predicted phases of these elements, in the same method. Most of those were relaxed by a learned potential and then loosely by DFT, which in a few left the potential's cell as it was.", "A label such as Li1 counts that element's sites, in the structure's order.", "The formation energy is relative to bcc Li, fcc Al and solid Br₂.", "Our list of phases has no other structure of this formula, so none was compared.", "The gap of a halide in r²SCAN+rVV10 is typically 25 to 35% too narrow, by our tests."], "values": {"formation_energy_eV_per_atom": -1.46, "energy_above_hull_meV_per_atom": 54, "cohesive_energy_eV_per_atom": 3.26, "band_gap_eV": 4.59, "gap_is_direct": false, "least_direct_gap_eV": 4.6, "density_g_per_cm3": 3.1, "volume_Å3_per_atom": 29.47, "magnetic_order": "none", "dimensions_of_bonding": 3, "is_polar": false, "nearest_neighbours_Å": {"Al–Br": 2.3, "Li–Br": 2.4}, "neighbours": {"Li1": "4 Br (2 at 2.49 and 2 at 2.80 Å, the nearest two 96° apart) [LiBr₄, with angles of 87, 96, 105 and 135°]", "Li2": "4 Br (1 at 2.40, 2 at 2.52 and 1 at 2.57 Å) [LiBr₄, with angles of 96, 100, 110 and 133°]", "Al": "4 Br (3 at 2.30 and 1 at 2.35 Å) [AlBr₄ tetrahedron, angles 104 to 112°]", "Br1": "3 Li (1 at 2.40 and 2 at 2.49 Å)", "Br2 and Br4": "1 Al at 2.30 Å and 1 Li at 2.52 to 2.57 Å", "Br3": "1 Al at 2.35 Å and 2 Li at 2.80 Å"}, "shortest_distances_of_other_pairs_Å": {"Li–Li": 3.34, "Li–Al": 3.82}, "lowest_mixture_of_other_formulas": [{"formula": "LiAlBr4", "space_group": "P2_1/c", "share_of_atoms": 0.75, "formation_energy_eV_per_atom": -1.44, "structure_is_by_analogy": true}, {"formula": "LiBr", "space_group": "Fm-3m", "share_of_atoms": 0.25, "formation_energy_eV_per_atom": -1.736, "structure_is_from": "the Materials Project"}], "energy_above_that_mixture_meV_per_atom": 54}, "structure": {"cell": {"a": 10.489, "b": 12.171, "c": 7.386}, "sites": [["Li", "4e", 0, 0, 0.2258], ["Li", "4g", 0.0445, 0.2741, 0], ["Al", "4g", 0.3625, 0.772, 0], ["Br", "4g", 0.1385, 0.094, 0], ["Br", "4g", 0.1875, 0.6576, 0], ["Br", "4g", 0.4589, 0.3447, 0], ["Br", "8h", 0.1349, 0.3878, 0.254]], "relaxed_in": "r²SCAN+rVV10", "before_relaxation": {"source": "a calculated one from the Alexandria database", "space_group": "Pnnm", "cell": {"a": 11.024, "b": 12.991, "c": 7.591}, "sites": [["Li", "4e", 0, 0, 0.2214], ["Li", "4g", 0.0509, 0.2656, 0], ["Al", "4g", 0.3487, 0.7609, 0], ["Br", "4g", 0.1308, 0.0901, 0], ["Br", "4g", 0.1739, 0.6611, 0], ["Br", "4g", 0.4842, 0.3544, 0], ["Br", "8h", 0.1413, 0.3696, 0.2572]]}}, "notes_on_the_results": {"notes": ["Through its 4 Br, Li1 shares edges with 2 Li, and corners with 2 Li (Li–Br–Li 100°) and 2 Al. Through its 4 Br, Li2 shares corners with 2 Li (Li–Br–Li 100°) and 3 Al. Through its 4 Br, Al shares corners with 5 Li.", "No moments survive from a start with parallel spins.", "The band gap is indirect, from a point near k = (0, 0, 0.3) to Γ. At their nearest, the two edges' k-points lie 0.26 Å⁻¹ apart. The least direct gap lies at Γ. Here k is in the reciprocal axes of the conventional cell."], "on_the_method": {"known_error": "On compounds with a large volume per atom in our tests, it missed measured formation enthalpies by 0.06 eV per atom and volumes by 1.7% on average. Its competing phases and elements may have used any of our builds. Put on one zero, their energies agreed within 0.13 meV per atom in nine of ten, but about one magnetic run in fifty ended in another state."}}, "run_times": {"relaxation_and_ground_state": ["The learned potential PET-MAD, first guess at the structure, which DFT may not use (32 atoms): 19 s on 4 vCPUs (Intel Xeon).", "r²SCAN+rVV10 single point, 2 runs (32 atoms): 11 s (12 k-points, spin-polarised) and 14 s (54 k-points) on 16 vCPUs.", "r²SCAN+rVV10 relaxation (32 atoms, 12 k-points, 6 steps): 13 s on 16 vCPUs (Intel Xeon).", "r²SCAN+rVV10 single point with band energies, 2 runs (32 atoms, 12 k-points): 14 s (bands at 12 k-points) and 17 s (bands at 46 k-points) on 16 vCPUs.", "Together these used 20 vCPU-minutes."]}}